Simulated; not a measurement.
{"formula": "Sr6CuAg2", "space_group": "C2/m", "property": "electric field gradients and quadrupole couplings", "method": {"name": "r²SCAN", "program": "dft", "known_error": "In our tests on 74 crystals, 83 quadrupole couplings of various elements lay typically 10% from the measured ones, and within 25% four times in five, though small ones can be far off."}, "notes": ["The gradients are for atoms at rest. Vzz is the tensor's principal value of largest size. A coupling is the size of eQVzz/h, for the isotope's tabulated quadrupole moment Q (Stone, IAEA, INDC(NDS)-0833, 2021). A site's number counts its element's sites in the structure's order."], "caution": "Some of these results are doubtful; see the notes after them.", "structure": {"cell": {"a": 14.409, "b": 4.351, "c": 11.358, "beta": 92.91}, "sites": [["Sr", "4i", 0.0871, 0, 0.7565], ["Sr", "4i", 0.36, 0, 0.9166], ["Sr", "4i", 0.3613, 0, 0.5557], ["Cu", "2a", 0, 0, 0], ["Ag", "4i", 0.2451, 0, 0.2817]], "relaxed_in": "r²SCAN", "starting_structure": "a calculated one from the Alexandria database"}, "values": {"sites": {"Sr1": {"Vzz_1e21_V_per_m2": -3.01, "asymmetry": 0.43, "isotope": "87Sr", "quadrupole_coupling_size_MHz": 22.2, "highest_NQR_line_MHz": 3.64}, "Sr2": {"Vzz_1e21_V_per_m2": 3.32, "asymmetry": 0.15, "isotope": "87Sr", "quadrupole_coupling_size_MHz": 24.5, "highest_NQR_line_MHz": 4.07}, "Sr3": {"Vzz_1e21_V_per_m2": -0.77, "asymmetry": 0.25, "isotope": "87Sr", "quadrupole_coupling_size_MHz": 5.7, "highest_NQR_line_MHz": 0.945}, "Cu": {"Vzz_1e21_V_per_m2": 0.83, "asymmetry": 0.34, "Vzz_axis": "at 48° to its shortest bond (to Sr)", "isotope": "63Cu", "quadrupole_coupling_size_MHz": 4.4, "highest_NQR_line_MHz": 2.24}, "Ag": {"Vzz_1e21_V_per_m2": -2.92, "asymmetry": 0.69}}}, "ground_state": {"method": "r²SCAN", "program": "dft", "energy_above_hull_meV_per_atom": 47, "magnetic_order": "none"}, "notes_on_the_results": {"notes": ["By Löwdin's projections, Cu's d orbitals hold 9.79 electrons, and dxy + dx²−y² − (dxz + dyz)/2 − dz² is 0.00, with z along the axis of Vzz. These counts move charge from anions to cations, so they compare only between sites with like neighbours, and to about 0.03 electron. A positive imbalance makes Vzz more positive, but uneven p orbitals, which aren't counted, often outweigh it.", "At Sr1, Sr2, Sr3 and Ag, a coarser mesh of k-points may change the gradient by up to a quarter, or by 0.04 × 10²¹ V/m² where it is small."]}, "run_times": {"this_property": ["r²SCAN single point with electric field gradients, 2 runs (9 atoms): 21 s (576 k-points) and 35 s (1,176 k-points) on 16 vCPUs (AMD EPYC).", "r²SCAN single point (9 atoms, 288 k-points): 21 s on 16 vCPUs (AMD EPYC).", "Together these used 21 vCPU-minutes."]}}